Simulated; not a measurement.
{"formula": "BaInIrO6", "space_group": "P312", "property": "relaxed structure and formation energy", "method": {"name": "r²SCAN", "program": "Our DFT code, and our DFT code for spin–orbit coupling, in r²SCAN's locally collinear form", "known_error": "On oxides and halides in our tests, it missed measured formation enthalpies by 0.07 eV per atom and volumes by 1% on average. Its competing phases and elements may have used any of our builds. Put on one zero, their energies agreed within 0.13 meV per atom in nine of ten, but about one magnetic run in fifty ended in another state."}, "notes": ["A learned potential took the relaxation's first steps, and DFT finished it. No distortion of lower symmetry was looked for, except any that an order of spins or orbitals brings, so the crystal may be unstable against one.", "The hull is built from a list of measured and predicted phases of these elements, in the same method. Most of those were relaxed by a learned potential and then loosely by DFT, which in a few left the potential's cell as it was.", "In our tests the cohesive energies of 22 transition metals missed by 0.4 eV per atom on average, and a compound carries its elements' errors in proportion.", "The states at the Fermi level are averaged over about 0.1 eV.", "The formation energy is relative to bcc Ba, tetragonal In, fcc Ir and O₂ molecules.", "Our list of phases has no other structure of this formula, so none was compared.", "Without a U, r²SCAN can turn an insulating oxide or halide with moments into a metal.", "The magnetic orders were compared without spin–orbit coupling, which is strong on Ir, and can change which is lowest.", "r²SCAN can give a metal moments that are too large, or that the real one lacks, and can choose the wrong order."], "caution": "Some of these results are doubtful; see the notes after them.", "values": {"formation_energy_eV_per_atom": -1.496, "energy_above_hull_meV_per_atom": 123, "cohesive_energy_eV_per_atom": 4.67, "band_gap_eV": 0.0, "states_at_fermi_level_per_eV_per_atom": 0.62, "unenhanced_sommerfeld_coefficient_mJ_per_K2_per_mol_of_atoms": 1.46, "density_g_per_cm3": 6.22, "volume_Å3_per_atom": 16.04, "magnetic_order": "antiferromagnetic", "kind_of_order_is_decided_in_this_method": true, "net_moment_μB_per_formula_unit": 0.0, "formation_energy_with_spin_orbit_eV_per_atom": -1.51, "band_gap_with_spin_orbit_eV": 0.0, "states_at_fermi_level_with_spin_orbit_per_eV_per_atom": 0.33, "dimensions_of_bonding": 3, "is_polar": false, "nearest_neighbours_Å": {"Ir–O": 1.9, "In–O": 2.16, "Ba–O": 2.7}, "neighbours": {"Ba": "6 O at 2.70 Å [BaO₆ octahedron, angles 85 to 100°]", "In": "6 O at 2.16 Å [InO₆ octahedron, angles 72 to 97°]", "Ir": "6 O at 1.90 Å [IrO₆ octahedron, angles 84 to 97°]", "O": "1 Ir at 1.90 Å, 1 In at 2.16 Å (Ir–O–In 102°) and 1 Ba at 2.70 Å"}, "shortest_distances_of_other_pairs_Å": {"In–Ir": 3.15}, "lowest_mixture_of_other_formulas": [{"formula": "Ba4Ir6O19", "space_group": "I23", "share_of_atoms": 0.322, "formation_energy_eV_per_atom": -1.574, "structure_is_by_analogy": true}, {"formula": "Ba3Ir2O9", "space_group": "R-3c", "share_of_atoms": 0.311, "formation_energy_eV_per_atom": -1.912, "structure_is_from": "Alexandria"}, {"formula": "In2O3", "space_group": "Ia-3", "share_of_atoms": 0.278, "formation_energy_eV_per_atom": -1.851, "structure_is_from": "the Materials Project"}, {"formula": "O2", "space_group": "C2/m", "share_of_atoms": 0.089, "formation_energy_eV_per_atom": -0.028, "structure_is_from": "the Materials Project"}], "energy_above_that_mixture_meV_per_atom": 123}, "structure": {"cell": {"a": 5.464, "c": 5.582}, "sites": [["Ba", "1a", 0, 0, 0], ["In", "1d", "1/3", "2/3", 0.5], ["Ir", "1f", "2/3", "1/3", 0.5], ["O", "6l", 0.4004, 0.0349, 0.6965]], "relaxed_in": "r²SCAN", "before_relaxation": {"source": "a calculated one from the Alexandria database", "space_group": "P312", "cell": {"a": 5.541, "c": 5.65}, "sites": [["Ba", "1a", 0, 0, 0], ["In", "1d", "1/3", "2/3", 0.5], ["Ir", "1f", "2/3", "1/3", 0.5], ["O", "6l", 0.3989, 0.0351, 0.6965]]}}, "notes_on_the_results": {"notes": ["The values with spin–orbit coupling rest on a further run, with no atom moved and the spins started along c. All the others leave it out. In our tests on six compounds, our DFT code and VASP differed by 0.01 eV per atom on average in the coupling's effect on the formation energy. The states vary steeply with energy near the Fermi level, so their average can be far from the density at that level itself.", "Through its 6 O, Ba shares corners with 6 In and 6 Ir. Through its 6 O, In shares edges with 3 Ir, and corners with 6 Ba. Through its 6 O, Ir shares edges with 3 In, and corners with 6 Ba.", "In its magnetic order, a distortion strains the crystal by up to 0.5% and shifts atoms by up to 0.03 Å, which is averaged out in the structure that is given.", "Spin–orbit coupling's change in the states at the Fermi level is so large that it may come from a sharp peak in the density of states, and is then unreliable.", "The spins' common axis was held where it started, and another may be lower in energy.", "With spin–orbit coupling, Ir's spin density can point many ways within each atom, and r²SCAN has no unique form for that. The run with it takes the locally collinear form, which follows the spin's direction at each point. The gap and Ir's spin can depend strongly on that choice, and on the code. The projected form, which is our DFT code's default and takes only the spin along one axis, tends to give narrower gaps, and the multicollinear form wider ones. None is known to be the most accurate. We haven't tested this form's energies or densities of states against another code."]}, "run_times": {"relaxation_and_ground_state": ["The learned potential PET-MAD, first guess at the structure, which DFT may not use (9 atoms): 11 s on 4 vCPUs (AMD EPYC).", "Our DFT code, r²SCAN single point, 7 runs: from 12 s (9 atoms, 6×6×6 k-mesh, light settings) to 28 s (18 atoms, 108 k-points, spin-polarised, light settings) on 4 vCPUs (AMD EPYC), summing to 2.0 min.", "Our DFT code, r²SCAN single point, 6 runs (spin-polarised): from 13 s (18 atoms, 108 k-points, light settings) to 46 s (18 atoms, 384 k-points) on 16 vCPUs (AMD EPYC), summing to 1.9 min.", "Our DFT code, r²SCAN relaxation, 4 runs (spin-polarised): from 15 s (9 atoms, 7×7×7 k-mesh, 6 steps) to 64 s (18 atoms, 147 k-points, 6 steps) on 16 vCPUs (AMD EPYC), summing to 2.7 min.", "Our DFT code, r²SCAN single point with band energies (18 atoms, 384 k-points, bands at 220 k-points, spin-polarised): 80 s on 16 vCPUs (AMD EPYC).", "Our DFT code, r²SCAN single point (18 atoms, 81 k-points, with the density of states on a finer mesh, spin-polarised): 2.1 min on 16 vCPUs (Intel Xeon).", "Our DFT code, r²SCAN+SOC single point (18 atoms, 81 k-points, with the density of states on a finer mesh): 4.1 min on 16 vCPUs (Intel Xeon).", "Together these used 3.4 vCPU-hours."]}}